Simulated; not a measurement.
{"formula": "Ni2Ir", "space_group": "Immm", "property": "Mössbauer parameters", "of": {"nucleus": "193Ir"}, "method": {"name": "r²SCAN", "program": "dft", "known_error": "These runs use the DFT code's usual PAW data, as the ground state did."}, "notes": ["The hyperfine field rests on the calculated magnetic order, leaves out its orbital and dipolar parts, which can be as large, and isn't given as a value. It has hardly been tested at this nucleus, and may be several times off.", "Spin–orbit coupling is left out, which can move the gradients at and beside Ir. In our tests it moved some heavy elements' by next to nothing, and Bi's in Bi₂Se₃ by over half.", "The gradients are those of the magnetic state, whose order, uneven filling of the orbitals or slight distortion can give a site a gradient or an asymmetry that the structure's symmetry forbids.", "The remaining notes are on the crystal's structure and ground state.", "The magnetic orders were compared without spin–orbit coupling, which is strong on Ir, and can change which is lowest.", "r²SCAN can give a metal moments that are too large, or that the real one lacks, and can choose the wrong order."], "structure": {"cell": {"a": 2.605, "b": 3.62, "c": 7.633}, "sites": [["Ni", "4i", 0, 0, 0.3331], ["Ir", "2a", 0, 0, 0]], "relaxed_in": "r²SCAN", "starting_structure": "a calculated one from the Alexandria database"}, "values": {"sites": {"Ir": {"isomer_shift_mm_per_s": 0.79, "quadrupole_splitting_mm_per_s": -1.07, "Vzz_1e21_V_per_m2": -6.88, "asymmetry": 0.24, "Vzz_axis": "along a (towards a neighbouring Ir)", "contact_hyperfine_field_T": null}}}, "ground_state": {"method": "r²SCAN", "program": "dft", "energy_above_hull_meV_per_atom": 33, "magnetic_order": "ferromagnetic"}, "notes_on_the_results": {"notes": ["The parameters are for atoms at rest. Velocities are for the γ ray of 73 keV. The splitting has the sign of eQVzz, for the ground level's tabulated quadrupole moment Q of +751 mb (Stone, IAEA, INDC(NDS)-0833, 2021).", "At Ir the calculation gives a contact hyperfine field of −48.9 T, counted as positive along the crystal's net spin moment.", "By Löwdin's projections in the DFT code, Ir's d orbitals hold 8.04 electrons, and dxy + dx²−y² − (dxz + dyz)/2 − dz² is +0.10, with z along the axis of Vzz. These counts move charge from anions to cations, so they compare only between sites with like neighbours, and to about 0.03 electron. A positive imbalance makes Vzz more positive, but uneven p orbitals, which aren't counted, often outweigh it.", "The isomer shift is against Ir metal, from the density at the nucleus by a straight line that is fitted to the measured shifts of 7 sites. So few sites make the known error itself unsure, and five of them are complex ions, which we calculated in salts of our own choice."]}, "run_times": {"this_property": ["r²SCAN single point with electric field gradients (3 atoms, 30,375 k-points, spin-polarised): 4.9 min on 16 vCPUs (Intel Xeon).", "r²SCAN single point with electric field gradients on a coarser k-mesh as a check (3 atoms, 11,664 k-points, spin-polarised): 64 s on 16 vCPUs (Intel Xeon).", "r²SCAN single point (3 atoms, 6,000 k-points, spin-polarised): 30 s on 16 vCPUs (AMD EPYC).", "Together these used 1.7 vCPU-hours."]}}